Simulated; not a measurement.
{"formula": "LiTl(NO3)2", "space_group": "C2/c", "property": "Bader charges", "method": {"name": "r²SCAN, with Bader's analysis of the density", "program": "our DFT code", "known_error": "In our tests on over 100 crystals, our DFT code's and VASP's mean charges of an element differed by 0.01 e in the median, and by about 0.3 e at most, in perchlorates, where our DFT code's match a calculation with all the electrons."}, "notes": ["A Bader charge is not an oxidation state: in a salt it's usually smaller, and in an alloy it also counts how the atoms share the space.", "Our own script averages the atoms' charges, and gives any maximum of the density on a bond between two like atoms of a non-metal or metalloid to those atoms.", "The values leave out spin–orbit coupling.", "The remaining notes are on the crystal's structure and ground state.", "The gap in r²SCAN is typically 20 to 30% too narrow, by our tests."], "values": {"mean_charges_e": {"Li": 0.92, "Tl": 0.86, "N": 0.9, "O": -0.6}, "mean_basin_volumes_Å3": {"Li": 3.4, "Tl": 28.0, "N": 5.6, "O": 14.8}}, "structure": {"cell": {"a": 8.692, "b": 9.993, "c": 6.346, "beta": 107.87}, "sites": [["Li", "4e", 0, 0.1206, 0.25], ["Tl", "4e", 0, 0.5994, 0.25], ["N", "8f", 0.1995, 0.1182, 0.7236], ["O", "8f", 0.0814, 0.1679, 0.5771], ["O", "8f", 0.178, 0.3128, 0.1896], ["O", "8f", 0.194, 0.0007, 0.2843]], "relaxed_in": "r²SCAN", "starting_structure": "a calculated one from the Alexandria database"}, "ground_state": {"method": "r²SCAN", "program": "our DFT code", "energy_above_hull_meV_per_atom": 20, "magnetic_order": "none"}, "run_times": {"this_property": ["Our DFT code, r²SCAN single point with Bader charges (20 atoms, 144 k-points): 13 s on 16 vCPUs (Intel Xeon)."]}}